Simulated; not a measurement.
{"formula": "BaScSe2F", "space_group": "P4/mmm", "property": "lattice thermal conductivity", "of": {"temperature_K": 300}, "method": {"name": "the phonons' Boltzmann equation with three-phonon, four-phonon and isotope scattering, and wave-like tunnelling between branches, on forces from r²SCAN", "program": "The DFT code, phono3py 4.13 and FourPhonon 1.3, with our own scripts for the force constants", "known_error": "In our test of r²SCAN near 300 K on 44 crystals that are bonded in three dimensions, it lay typically 13% above single crystals' measured values and 50% above polycrystals', and one in ten was off by a factor of 2."}, "notes": ["The crystal is taken as perfectly ordered, and any mixing of its elements on one kind of site, as in a solid solution, would usually lower the conductivity, and greatly if their masses differ widely.", "The conductivity is a mean over directions, for the perfect lattice as it is at 0 K, whether or not that survives to this temperature.", "The force constants were fitted to the forces in 102 randomly displaced supercells, with Born charges found by perturbation theory with r²SCAN.", "The strongest bonds set the cubic forces' share, which says little of a loosely held atom.", "The carriers' medians are weighted by the heat that each mode carries, and that of the free path needn't be the product of the other two. These medians follow whichever modes still carry the heat, so more scattering can raise them.", "Branches are counted from the lowest at each wavevector.", "The phonons' mesh has 2,535 wavevectors, and a listed mode's share of the heat is that of all its equivalent wavevectors together. The modes nearest Γ also stand for the longer waves that the mesh misses, so their shares, and those of the lowest frequencies, depend on the mesh.", "Tunnelling between branches is in the conductivity, and is left out of the shares of the heat and of the medians.", "Wavevectors q are in the reciprocal axes of the conventional cell.", "The remaining notes are on the crystal's structure and ground state.", "The gap in r²SCAN is typically 20 to 30% too narrow, by our tests."], "structure": {"cell": {"a": 5.359, "c": 4.164}, "sites": [["Ba", "1a", 0, 0, 0], ["Sc", "1d", 0.5, 0.5, 0.5], ["Se", "2e", 0, 0.5, 0.5], ["F", "1c", 0.5, 0.5, 0]], "relaxed_in": "r²SCAN", "starting_structure": "a calculated one from the Alexandria database"}, "values": {"conductivity_W_per_m_K": 4.8, "conductivity_by_axis_W_per_m_K": {"a": 3.7, "b": 3.7, "c": 7.0}, "isotopically_pure_conductivity_W_per_m_K": 4.8, "conductivity_in_100_nm_grains_W_per_m_K": 4.0, "conductivity_by_axis_within_one_100_nm_grain_W_per_m_K": {"a": 2.9, "b": 2.9, "c": 6.2}, "frequency_below_which_heat_is_carried_in_100_nm_grains_cm-1": {"50%": 137, "90%": 247}, "percent_of_heat_by_the_lowest_three_branches_in_100_nm_grains": 25, "lattice_thermal_diffusivity_mm2_per_s": 2.9, "isochoric_heat_capacity_MJ_per_m3_K": 1.63, "heat_carriers": {"median_free_path_nm": 8.8, "median_speed_km_per_s": 2.7, "median_lifetime_ps": 2.4, "percent_of_heat_capacity_that_carries_half_the_heat": 6.6}, "frequency_below_which_heat_is_carried_cm-1": {"50%": 128, "90%": 245}, "percent_of_heat_by_frequency_cm-1": {"0 to 50": 21, "50 to 100": 20, "100 to 150": 17, "150 to 200": 18, "200 to 250": 16, "250 to 300": 6, "over 300": 2}, "percent_of_heat_by_branch": {"1": 7, "2": 14, "3": 12, "4": 4, "5": 3, "6": 3, "7 to 15": 57}, "modes_that_carry_the_most_heat": [{"branch": 2, "at": "q = (1/13, 0, 0)", "equivalent_wavevectors": 4, "frequency_cm-1": 13, "speed_km_per_s": 2.6, "lifetime_ps": 380, "percent_of_heat": 5.3}, {"branch": 3, "at": "q = (1/13, 0, 0)", "equivalent_wavevectors": 4, "frequency_cm-1": 24, "speed_km_per_s": 4.6, "lifetime_ps": 21, "percent_of_heat": 0.9}, {"branch": 3, "at": "q = (1/13, 1/13, 0)", "equivalent_wavevectors": 4, "frequency_cm-1": 32, "speed_km_per_s": 4.4, "lifetime_ps": 27, "percent_of_heat": 0.9}, {"branch": 3, "at": "q = (1/13, 0, 1/15)", "equivalent_wavevectors": 8, "frequency_cm-1": 34, "speed_km_per_s": 4.2, "lifetime_ps": 12, "percent_of_heat": 0.8}, {"branch": 1, "at": "q = (2/13, 0, 0)", "equivalent_wavevectors": 4, "frequency_cm-1": 25, "speed_km_per_s": 2.3, "lifetime_ps": 91, "percent_of_heat": 0.7}, {"branch": 1, "at": "q = (1/13, 0, 1/15)", "equivalent_wavevectors": 8, "frequency_cm-1": 19, "speed_km_per_s": 2.5, "lifetime_ps": 29, "percent_of_heat": 0.7}, {"branch": 2, "at": "q = (1/13, 0, 1/15)", "equivalent_wavevectors": 8, "frequency_cm-1": 22, "speed_km_per_s": 2.8, "lifetime_ps": 21, "percent_of_heat": 0.7}, {"branch": 10, "at": "q = (6/13, 4/13, 2/15)", "equivalent_wavevectors": 16, "frequency_cm-1": 168, "speed_km_per_s": 6.9, "lifetime_ps": 2.5, "percent_of_heat": 0.6}], "heat_capacity_weighted_anharmonic_linewidth_percent_of_frequency": 2.2, "cubic_forces_at_classical_thermal_displacements_percent_of_harmonic": 19, "four_phonon_percent_of_heat_carrying_phonons_scattering": 12, "tunnelling_percent_of_conductivity": 4}, "ground_state": {"method": "r²SCAN", "program": "dft", "energy_above_hull_meV_per_atom": 4, "magnetic_order": "none"}, "notes_on_the_results": {"notes": ["The conductivity would be 15% higher without four-phonon scattering, and 3% lower in the relaxation-time approximation.", "Our own correction for the longest sound waves, which phono3py's mesh samples poorly, gives 5% of the conductivity.", "The grains' walls are taken to scatter every phonon. The conductivity in grains includes 0.22 W/(m K) of tunnelling, which was calculated again with the walls' scattering added to the modes' widths. The values by axis within one grain include tunnelling.", "Tunnelling isn't calculated again for the mean values without four-phonon scattering and with one isotope of each element, but is held at 0.21 W/(m K).", "By the fitted force constants, the lowest optical mode at Γ is 63 cm⁻¹, moving the atoms mostly perpendicular to c, with 41% of its kinetic energy on Ba, 24% on Se, 21% on F and 13% on Sc; and the lowest mode of the waves that double the cell, at A, is 35 cm⁻¹, with 63% of its kinetic energy on Ba and 30% on Se. Under 40 cm⁻¹ the fit can be off by tens of cm⁻¹, and can hide a weak instability. A mode can be low because its atoms are heavy, so these shares needn't show which atom is held most loosely.", "A separate calculation of its harmonic spectrum, by frozen waves, found no imaginary mode at its own wavevectors."]}, "run_times": {"this_property": ["Drawing of randomly displaced supercells: 1 s on 4 vCPUs (AMD EPYC).", "r²SCAN single point, 100 runs: from 10 s (20 atoms, 2×2×2 k-mesh) to 31 s (30 atoms, 12 k-points) on 4 vCPUs (AMD EPYC), summing to 30 min.", "r²SCAN single point, 6 runs (30 atoms): from 10 s (18 k-points) to 15 s (30 k-points) on 16 vCPUs (AMD EPYC), summing to 74 s.", "r²SCAN DFPT permittivity and Born charges with their ground state (5 atoms, 175 k-points, 640-point k-mesh for the density and further k-points of its own for the field's response): 79 s on 4 vCPUs (AMD EPYC).", "phono3py and FourPhonon, phonon Boltzmann transport with three-phonon scattering and randomly sampled four-phonon processes, after a fit of force constants to given forces (5 atoms, 2,535 three-phonon q-points): 3.6 min on 16 vCPUs (AMD EPYC).", "Together these used 3.4 vCPU-hours."]}}